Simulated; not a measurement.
{"formula": "FeSeO4·H2O", "space_group": "C2/c", "property": "band gap", "method": {"name": "HSE06, without phonons or spin–orbit coupling", "program": "dft", "known_error": "In our tests on 44 magnetic insulators of 3d metals, HSE06 missed the measured gap, mostly an edge of absorption, by 0.7 eV on average, and was usually too wide."}, "notes": ["Whether the gap is direct is judged in the zone of the magnetic cell, which is twice as large as the crystal's primitive cell and folds its bands.", "Excitations within a partly filled d shell can absorb light far below this gap.", "The remaining notes are on the crystal's structure and ground state.", "r²SCAN+U can choose the wrong magnetic order, or give one to a crystal that really has none."], "structure": {"cell": {"a": 7.143, "b": 8.027, "c": 7.725, "beta": 116.26}, "sites": [["Fe", "4c", 0.25, 0.25, 0], ["H", "8f", 0.0804, 0.0414, 0.7044], ["Se", "4e", 0, 0.4135, 0.25], ["O", "4e", 0, 0.8863, 0.25], ["O", "8f", -0.0091, 0.2993, 0.4218], ["O", "8f", 0.2107, 0.4659, 0.8422]], "relaxed_in": "r²SCAN+U (U = 2.5 eV on Fe)", "starting_structure": "a calculated one from the Open Quantum Materials Database"}, "values": {"band_gap_eV": 3.01, "gap_type": "direct", "least_direct_gap_eV": 3.01, "sizes_of_the_largest_moments_within_atomic_spheres_μB": {"Fe": 3.47}}, "ground_state": {"method": "r²SCAN+U", "program": "dft", "energy_above_hull_meV_per_atom": 40, "band_gap_eV": 2.35, "magnetic_order": "antiferromagnetic"}, "run_times": {"this_property": ["HSE06 single point with band energies (36 atoms, 20 k-points, bands at 7 k-points, spin-polarised): 2.4 min on 16 vCPUs (Intel Xeon)."]}}